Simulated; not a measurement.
{"formula": "BiPd2F11", "space_group": "I4/mcm", "property": "electric field gradients and quadrupole couplings", "method": {"name": "r²SCAN", "program": "dft", "known_error": "In our tests on 74 crystals, 83 quadrupole couplings of various elements lay typically 10% from the measured ones, and within 25% four times in five, though small ones can be far off."}, "notes": ["The gradients are for atoms at rest. Vzz is the tensor's principal value of largest size. A coupling is the size of eQVzz/h, for the isotope's tabulated quadrupole moment Q (Stone, IAEA, INDC(NDS)-0833, 2021, and for Bi arXiv:2503.19488). A site's number counts its element's sites in the structure's order. The gradients are calculated with harder PAW data than usual, which can change the gradients at elements other than Bi by about a tenth.", "Spin–orbit coupling is left out, which can move the gradients at and beside Bi. In our tests it moved some heavy elements' by next to nothing, and Bi's in Bi₂Se₃ by over half.", "The remaining notes are on the crystal's structure and ground state.", "In our tests on compounds of Rh, Ir, Pd, Pt or Au with oxygen or a halogen, the gap in r²SCAN was typically 30 to 50% narrower than HSE06's, which may itself be too wide."], "structure": {"cell": {"a": 8.758, "c": 10.312}, "sites": [["Bi", "4a", 0, 0, 0.25], ["Pd", "8h", 0.1639, 0.6639, 0], ["F", "4d", 0, 0.5, 0], ["F", "8h", 0.312, 0.812, 0], ["F", "32m", 0.0596, 0.2218, 0.367]], "relaxed_in": "r²SCAN", "starting_structure": "a calculated one from the Alexandria database"}, "values": {"sites": {"Bi": {"Vzz_1e21_V_per_m2": 1.05, "asymmetry": 0.0, "Vzz_axis": "along c", "isotope": "209Bi", "quadrupole_coupling_size_MHz": 10.7, "highest_NQR_line_MHz": 1.79}, "Pd": {"Vzz_1e21_V_per_m2": null}, "F1": {"Vzz_1e21_V_per_m2": 25.0, "asymmetry": 0.04}, "F2": {"Vzz_1e21_V_per_m2": 33.4, "asymmetry": 0.01}, "F3": {"Vzz_1e21_V_per_m2": 23.4, "asymmetry": 0.11}}}, "ground_state": {"method": "r²SCAN", "program": "dft", "energy_above_hull_meV_per_atom": 10, "magnetic_order": "none"}, "notes_on_the_results": {"notes": ["In 10²¹ V/m², Vzz comes out as −1.17 (asymmetry 0.19) at Pd. That isn't given as a value, since it's what is left of large parts that cancel, on which our codes have disagreed.", "By Löwdin's projections, Bi's p orbital along the axis of Vzz holds 0.39 electrons, and the two across it 0.38 each on average. These counts move charge from anions to cations, so they compare only between sites with like neighbours, and to about 0.03 electron. In our tests an imbalance of under 0.2 electron followed the gradient poorly."]}, "run_times": {"this_property": ["r²SCAN single point with electric field gradients (28 atoms, 5×5×5 k-mesh, 800 eV cutoff): 53 s on 4 vCPUs (AMD EPYC).", "r²SCAN single point (28 atoms, 5×5×5 k-mesh): 40 s on 4 vCPUs (AMD EPYC).", "Together these used 6.2 vCPU-minutes."]}}